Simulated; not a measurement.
{"formula": "Zn2GaO2N", "space_group": "Cmc2_1", "property": "point defect", "of": {"defect": "C on N's site"}, "method": {"name": "r²SCAN supercell at one k-point, searched from several starting structures in PBEsol, relaxed in VASP, given its energies by single points in our DFT code, corrected for its size, and set against HSE06's band edges", "program": "VASP 6.6.1 for the supercells' structures, with our DFT code for their energies, our DFT code for the band edges and the permittivity, and pydefect 0.10.1 for the correction", "known_error": "Twenty-four acceptors' levels were 0.26 eV from measured ones on average, and mostly too deep; formation energies were 0.5 eV off for Schottky and Frenkel pairs, nearly all in halides, and a like calculation of neutral oxygen vacancies was 0.8 eV off. All those tests but the oxygen vacancies' had VASP's energies for the supercells, and not our DFT code's. The cells weren't relaxed again in our DFT code, which would usually change the energies only slightly. A capture's relaxation and emission peak are more sensitive to that."}, "notes": ["Charges from +1 to −1 were calculated, in a supercell of 72 atoms whose images lie 9.6 Å apart. There, at one mean-value k-point, away from Γ, VASP relaxed eight defect structures with PBEsol, and then, with r²SCAN, the best at each charge that the defect held. A relaxation stops, often at its first step in the second functional, once it is predicted to gain under 4 meV more in the first or 8 meV in the second, and that gain is counted. One that runs out of steps may have up to 50 meV left. The size correction (after Kumagai and Oba) uses a static permittivity of 9.2 to 10.6 by axis.", "Each charge's spin was chosen at a k-point that splits degenerate levels, and in PBEsol unless another came close there, so a higher one may be the true one. Only the nearest neighbours are listed, so longer bonds may be left out. HSE06 often makes so wide a gap too narrow, by a few tenths of an eV or, in the widest, by over 2 eV, so levels may lie further from one edge or both than is given, and one just inside the true gap may be missed. The edges' error also passes into the formation energies of charged states, and of those with a shallow or localised carrier.", "The remaining notes are on the crystal's structure and ground state.", "The gap of an oxide of Zn, Cd, In or tetravalent Sn in r²SCAN is often half the real one."], "caution": "Some of these results are doubtful; see the notes after them.", "structure": {"cell": {"a": 9.607, "b": 5.59, "c": 5.229}, "sites": [["Zn", "8b", 0.1613, 0.1707, 0], ["Ga", "4a", 0, 0.3443, 0.4941], ["O", "8b", 0.1602, 0.1729, 0.6118], ["N", "4a", 0, 0.3433, 0.1331]], "relaxed_in": "r²SCAN", "starting_structure": "a calculated one from the Alexandria database"}, "values": {"host_band_gap_eV": 2.64, "stable_charges": [1, 0, -1], "transition_levels": [{"charges": "+1/0", "above_valence_band_eV": 0.85, "below_conduction_band_eV": 1.79}, {"charges": "0/-1", "above_valence_band_eV": 1.84, "below_conduction_band_eV": 0.8}], "formation_energy_with_fermi_level_at_valence_band_top_eV": {"+1": null, "0": 2.78, "-1": 4.62}, "formation_energy_with_fermi_level_in_mid_gap_eV": 2.78, "growth_for_these_energies": {"chemical_potentials_from_elements_at_0_K_eV": {"C": 0.0, "N": -0.84}, "in_equilibrium_with": ["the phases into which the crystal would decompose, in its place", "elemental C", "elemental Zn", "solid ZnO from the Materials Project", "solid ZnGaON from our own calculations", "solid ZnGa₂O₄ from the Materials Project"]}, "unpaired_electrons": {"+1": null, "0": 1, "-1": 0}, "capture_of_a_carrier": {"charge_before": -1, "captures": "hole", "zero_phonon_line_eV": 1.84, "relaxation_energy_eV": 0.57, "mean_phonon_energy_meV": 52, "huang_rhys_factor": 10.8, "classical_barrier_to_nonradiative_capture_eV": 0.72, "emission_peak_if_radiative_eV": 1.27, "emission_width_at_300_K_eV": 0.46}}, "ground_state": {"method": "r²SCAN", "program": "our DFT code", "energy_above_hull_meV_per_atom": 18, "magnetic_order": "none"}, "notes_on_the_results": {"notes": ["Aligned by the mean electrostatic potential, HSE06's valence-band top lies 0.74 eV below r²SCAN's, and its conduction-band bottom 0.33 eV above r²SCAN's, whose gap is 1.57 eV with the supercell's settings. Unless it is said below, a deep level stays put while those edges move, so its depth changes by that edge's shift.", "The formation energies and levels are from single points in our DFT code with r²SCAN, at the same k-point, on the structures that VASP relaxed: the perfect cell's and the defect's at charges of +1, 0 and −1, and also as the trapped hole distorts it. The elements' energies are our DFT code's too, as the chemical potentials are. The structures, the spins, the orbitals that decide which states count and the relaxation that follows a capture are VASP's. So are r²SCAN's own gap and band edges above.", "At a charge of −1, it has 2 Ga at 1.89 Å and 2 Zn at 1.93 Å, where N had 2 Ga at 1.89 Å and 2 Zn at 1.95 Å. At a charge of 0, with one unpaired electron and 46% of the atoms' spin on one C, it has 2 Ga at 1.93 Å and 2 Zn at 1.99 to 2.02 Å, where N had 2 Ga at 1.89 Å and 2 Zn at 1.95 Å. At a charge of +1, with two unpaired electrons and 42% of the atoms' spin on one C, it has 2 Ga at 1.98 Å and 2 Zn at 2.06 Å, where N had 2 Ga at 1.89 Å and 2 Zn at 1.95 Å.", "By these energies the crystal can't form from N₂ and O₂ at 1000 K and 1 bar (−1.03 eV for N and −1.10 eV for O), so, of the growths that its competing phases allow, the one that needs the least of those gases is taken, whether or not it is the best. These energies put the crystal 18 meV per atom above its competing phases of other formulas, which is within the functional's error, so it is taken as level with them, which narrows the chemical potentials' range or fixes them.", "At a charge of −1 the defect can capture a hole from the valence-band top, which frees 1.84 eV. The atoms then move, by 1.7 amu^½ Å in mass-weighted distance, and give 0.57 eV to phonons, so the emission peaks at 1.27 eV. Of that relaxation, 0.22 eV is the correction for the cell's size, mostly for the ions' polarisation beyond it. The motion and its forces are only those within the cell. By the forces that set off that motion, the phonons' mean energy is 52 meV, and so the Huang–Rhys factor is 11. That makes the band 0.41 eV wide at half its height in the cold, and 0.46 eV at 300 K. The two states' parabolas cross 0.72 eV up, which is the classical barrier to capture without light. Any error in HSE06's gap passes into these energies. Stiff modes rule the phonons' mean energy, so the Huang–Rhys factor is a lower bound. In our tests in GaN, this method's emission peaks were 0.15 to 0.9 eV too low.", "With two or more holes, this defect may have a lower structure than the search found, since the atoms around it can then bond or move in more ways than were tried. So the values that this is likeliest to change aren't given, and the others are for the structures that were found."]}, "run_times": {"this_property": ["Our DFT code, r²SCAN single point, 6 runs: from 18 s (12 atoms, 72 k-points) to 2.0 min (72 atoms, 1 k-point, spin-polarised, charged cell) on 4 vCPUs, summing to 6.0 min.", "Our DFT code, HSE06 single point (12 atoms, 64 k-points): 21 s on 16 vCPUs (AMD EPYC).", "Our DFT code, r²SCAN single point with band energies, 2 runs (12 atoms, 126 k-points): 10 s (bands at 4 k-points) and 12 s (bands at 16 k-points) on 4 vCPUs (Intel Xeon).", "Our DFT code, r²SCAN DFPT Γ-point phonons, permittivity and Born charges with their ground state (12 atoms, 5×5×5 k-mesh, further k-points of its own for the field's response): 4.1 min on 4 vCPUs (Intel Xeon Platinum 8488C).", "pydefect, finite-size charge corrections, 15 runs: 2 to 3 s each on 4 vCPUs, summing to 41 s.", "Its runs, timed or not, include those on the perfect crystal, and any on an element, but not those behind its hull of competing phases."]}}